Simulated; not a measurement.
{"formula": "HfNb2Si2", "space_group": "P4/mbm", "property": "pair of antisites", "of": {"defect": "Hf and Nb on each other's sites", "charge": 0}, "method": {"name": "r²SCAN supercell, relaxed in a fixed cell", "program": "dft", "known_error": "It wasn't checked against measurement; in our tests larger cells changed it by up to 0.52 eV, and may change it by more where the two atoms aren't neighbours or leave their sites."}, "notes": ["Two nearby atoms of unlike elements, from among Hf, Nb and Si, were exchanged in a supercell of 60 atoms that repeats every 9.7 Å, and all atoms were relaxed in the fixed cell.", "The values leave out spin–orbit coupling."], "values": {"energy_to_exchange_two_nearby_atoms_eV": 0.3}, "structure": {"cell": {"a": 6.849, "c": 3.497}, "sites": [["Hf", "2a", 0, 0, 0], ["Nb", "4h", 0.1712, 0.6712, 0.5], ["Si", "4g", 0.3753, 0.8753, 0]], "relaxed_in": "r²SCAN", "starting_structure": "a calculated one from the Open Quantum Materials Database"}, "ground_state": {"method": "r²SCAN", "program": "dft", "energy_above_hull_meV_per_atom": 10, "magnetic_order": "none"}, "notes_on_the_results": {"notes": ["The cheapest pair is Hf–Nb (3.08 Å), whose exchange takes 0.30 eV.", "The mean distance to the atoms that were nearest to each site goes from 2.71 to 2.69 Å with Nb on Hf's site (4 Si) and from 2.68 to 2.69 Å with Hf on Nb's site (6 Si).", "A learned potential (PET-OMat) gave DFT its first guess, and found no other low minimum by pushing the atoms around this pair, leaving aside any in which it goes back. Further pairs were relaxed only with that potential, which puts Nb–Si (2.70 Å), Hf–Si (2.71 Å) and Nb–Si (2.64 Å) higher, though it can misrank them."]}, "run_times": {"this_property": ["The learned potential PET-OMat, relaxations of a supercell with an antisite pair (60 atoms, 4 defect positions): 30 s on 16 vCPUs (AMD EPYC).", "r²SCAN relaxation in a fixed cell, 2 runs (60 atoms, 3×3×3 k-mesh, 4 steps): 75 to 76 s each on 16 vCPUs (AMD EPYC).", "r²SCAN single point, 3 runs (60 atoms): from 1.9 min (3×3×3 k-mesh, spin-polarised) to 3.6 min (150 k-points) on 16 vCPUs (AMD EPYC), summing to 8.0 min.", "r²SCAN single point, 2 runs (10 atoms): 8 s (162 k-points) and 21 s (900 k-points) on 4 vCPUs (AMD EPYC).", "Together these used 3.0 vCPU-hours.", "Its runs, timed or not, include those on the perfect crystal."]}}